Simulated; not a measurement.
{"formula": "Fr2CeCuCl6", "space_group": "Fm-3m", "property": "band gap", "method": {"name": "HSE06, without phonons or spin–orbit coupling", "program": "dft", "known_error": "We have no test on such magnets, and in our tests on 44 magnetic insulators of 3d metals HSE06 missed the measured gap by 0.7 eV on average."}, "notes": ["Spin–orbit coupling, which is left out, splits a partly filled f shell, and may change this gap markedly.", "The remaining notes are on the crystal's structure and ground state.", "Nearly all the compounds of Fr from which the hull is built are copies of like elements' compounds, so a missing competing phase is likelier than usual.", "r²SCAN binds monovalent Cu in halides too weakly against divalent Cu and the metal, by 0.3 to 0.5 eV for each Cu atom in our tests against measurement. So it makes the real CuCl, CuBr and CuI unstable, and halides with less Cu too stable.", "r²SCAN+U can choose the wrong magnetic order, or give one to a crystal that really has none."], "caution": "The crystal's structure or ground state is in some doubt; see the notes after the results.", "values": {"band_gap_eV": 3.93, "gap_type": "direct", "valence_top_at": "L", "conduction_bottom_at": "L", "least_direct_gap_eV": 3.93, "band_gap_with_spin_orbit_eV": null, "sizes_of_the_largest_moments_within_atomic_spheres_μB": {"Ce": 0.98}}, "structure": {"cell": {"a": 10.656}, "sites": [["Fr", "8c", 0.25, 0.25, 0.25], ["Ce", "4a", 0, 0, 0], ["Cu", "4b", 0.5, 0.5, 0.5], ["Cl", "24e", 0.2594, 0, 0]], "relaxed_in": "r²SCAN+U (U = 1 eV on Ce)", "starting_structure": "a guess, made by putting other elements into another crystal's structure, with its cell estimated from like compounds, by learned potentials and a fit to DFT's volumes"}, "ground_state": {"method": "r²SCAN+U", "program": "dft", "energy_above_hull_meV_per_atom": 33, "band_gap_eV": 1.56, "band_gap_with_spin_orbit_eV": 1.53, "magnetic_order": "ferromagnetic", "kind_of_order_is_decided_in_this_method": false}, "notes_on_the_results": {"notes": ["Both edges belong to the majority spin.", "HSE06 with spin–orbit coupling isn't set up here for magnets. The change that the coupling makes in r²SCAN+U would leave a gap of 3.90 eV, but what it does to this partly filled shell there needn't hold in HSE06.", "The remaining notes are on the crystal's structure and ground state.", "The magnetic order is undecided, since the lowest states are too close to rank with confidence."]}, "run_times": {"this_property": ["HSE06 single point with band energies (10 atoms, 3×3×3 k-mesh, bands at 3 k-points, spin-polarised): 2.3 min on 32 vCPUs (Intel Xeon)."]}}